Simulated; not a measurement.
{"formula": "ScNi6Ge4", "space_group": "P-6m2", "property": "electric field gradients and quadrupole couplings", "method": {"name": "r²SCAN", "program": "our DFT code", "known_error": "In our tests on 74 crystals, 83 quadrupole couplings of various elements lay typically 10% from the measured ones, and within 25% four times in five, though small ones can be far off."}, "notes": ["The gradients are for atoms at rest. Vzz is the tensor's principal value of largest size. A coupling is the size of eQVzz/h, for the isotope's tabulated quadrupole moment Q (Stone, IAEA, INDC(NDS)-0833, 2021). A site's number counts its element's sites in the structure's order."], "caution": "Some of these results are doubtful; see the notes after them.", "structure": {"cell": {"a": 6.747, "c": 3.64}, "sites": [["Sc", "1a", 0, 0, 0], ["Ni", "3j", 0.5365, 0.4635, 0], ["Ni", "3k", 0.2035, 0.7965, 0.5], ["Ge", "1c", "1/3", "2/3", 0], ["Ge", "3k", 0.8125, 0.1875, 0.5]], "relaxed_in": "r²SCAN", "starting_structure": "a calculated one from the Open Quantum Materials Database"}, "values": {"sites": {"Sc": {"Vzz_1e21_V_per_m2": -2.08, "asymmetry": 0.0, "Vzz_axis": "along c", "isotope": "45Sc", "quadrupole_coupling_size_MHz": 11.0, "highest_NQR_line_MHz": 2.37}, "Ni1": {"Vzz_1e21_V_per_m2": 1.47, "asymmetry": 0.26, "isotope": "61Ni", "quadrupole_coupling_size_MHz": 5.74, "highest_NQR_line_MHz": 2.9}, "Ni2": {"Vzz_1e21_V_per_m2": -1.92, "asymmetry": 0.79, "isotope": "61Ni", "quadrupole_coupling_size_MHz": 7.52, "highest_NQR_line_MHz": 4.13}, "Ge1": {"Vzz_1e21_V_per_m2": -4.33, "asymmetry": 0.0, "isotope": "73Ge", "quadrupole_coupling_size_MHz": 20.5, "highest_NQR_line_MHz": 3.42}, "Ge2": {"Vzz_1e21_V_per_m2": 8.72, "asymmetry": 0.51, "isotope": "73Ge", "quadrupole_coupling_size_MHz": 41.3, "highest_NQR_line_MHz": 6.74}}}, "ground_state": {"method": "r²SCAN", "program": "our DFT code", "energy_above_hull_meV_per_atom": 0, "magnetic_order": "none"}, "notes_on_the_results": {"notes": ["The gradient at Ni1 and Ni2 is less sure than the known error says. In our repeats of gradients over 0.3 × 10²¹ V/m² that passed our other checks, our DFT code's and VASP's sizes differed by over a quarter at 17 of 48 sites of Ni and 12 of 44 of Ir, against 4% of all others.", "At Ni1, Ni2, Ge1 and Ge2, a coarser mesh of k-points may change the gradient by up to a quarter, or by 0.04 × 10²¹ V/m² where it is small."]}, "run_times": {"this_property": ["Our DFT code, r²SCAN single point with electric field gradients (11 atoms, 1,800 k-points): 24 s on 16 vCPUs (AMD EPYC).", "Our DFT code, r²SCAN single point with electric field gradients (11 atoms, 896 k-points): 47 s on 4 vCPUs (AMD EPYC).", "Together these used 9.5 vCPU-minutes."]}}